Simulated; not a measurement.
{"formula": "Y4Pd2Cu", "space_group": "R-3m", "property": "plasma frequency and Fermi velocity", "method": {"name": "r²SCAN", "program": "The DFT code and BoltzTraP2 26.3.1", "known_error": "In our tests on 28 metals, its plasma frequencies missed the measured ones by 13% in the median and were mostly too high, most of all in the magnets Fe and FeSn, at 1.7 and 2.6 times the measured."}, "notes": ["BoltzTraP2 interpolated the bands from 396 irreducible k-points. The sums over the Fermi surface are at 300 K, without spin–orbit coupling. The plasma frequency is Drude's, unscreened. All electrons are taken to have one mean free path λ, which isn't calculated. Correlations that make electrons heavier are left out."], "structure": {"cell": {"a": 4.906, "c": 24.026}, "sites": [["Y", "6c", 0, 0, 0.125], ["Y", "6c", 0, 0, 0.3751], ["Pd", "6c", 0, 0, 0.2496], ["Cu", "3a", 0, 0, 0]], "relaxed_in": "r²SCAN", "starting_structure": "a calculated one from the Alexandria database"}, "values": {"plasma_frequency_eV": 3.7, "rms_fermi_velocity_1e5_m_per_s": 4.6, "resistivity_times_mean_free_path_1e-16_ohm_m2": 17.2, "lowest_plasma_frequency_eV": 3.67, "highest_plasma_frequency_eV": 3.76, "resistivity_times_mean_free_path_along_best_axis_1e-16_ohm_m2": 16.2, "resistivity_times_mean_free_path_along_worst_axis_1e-16_ohm_m2": 17.6}, "ground_state": {"method": "r²SCAN", "program": "dft", "energy_above_hull_meV_per_atom": 80, "magnetic_order": "none"}, "notes_on_the_results": {"notes": ["The plasma frequency is 3.67 eV in the ab plane and 3.76 along c, with a root mean square of 3.70. On their own k-mesh, these sums have 0.59 states per eV and atom at the Fermi level.", "The resistivity times λ is 17.6 × 10⁻¹⁶ Ω m² in the ab plane and 16.2 along c, with a harmonic mean of 17.2."]}, "run_times": {"this_property": ["r²SCAN single point with band energies, 2 runs (7 atoms, 256 k-points): 18 s (bands at 58 k-points) and 25 s (bands at 132 k-points) on 4 vCPUs (Intel Xeon).", "r²SCAN single point with band energies, 3 runs (7 atoms, 256 k-points): from 8 s (bands at 396 k-points) to 24 s (bands at 320 k-points) on 16 vCPUs, summing to 41 s.", "BoltzTraP2, band interpolation and Boltzmann transport, 3 runs (7 atoms): from 4 s (4 bands, 58 irreducible k-points) to 6 s (5 bands, 396 irreducible k-points) on 4 vCPUs (AMD EPYC), summing to 15 s.", "Together these used 15 vCPU-minutes."]}}